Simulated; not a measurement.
{"formula": "Ba2MgFe2B2P4O18", "space_group": "P1", "property": "magnetic ground state among collinear orders", "method": {"name": "r²SCAN+U (U = 2.5 eV on Fe)", "program": "dft", "known_error": "On oxides and halides with a U in our tests, it told rightly whether a magnet has a net moment or is an antiferromagnet in 158 of 184, missed measured ordered moments by 0.3 μB on average, and gave an order to 10 of 11 that really have none. Its competing phases and elements may have used one too. Put on one zero, their energies agreed within 0.13 meV per atom in nine of ten, but about one magnetic run in fifty ended in another state."}, "notes": ["The moments are spins alone, and a site's is that within a sphere whose radius is about 0.4 of its atom's shortest bond.", "A label such as Fe1 counts that element's sites, in the structure's order.", "In our tests on oxides, the gap in r²SCAN with a U missed measured ones by 0.5 eV on average, and was about as often too wide as too narrow."], "caution": "Some of these results are doubtful; see the notes after them.", "structure": {"cell": {"a": 5.329, "b": 8.154, "c": 8.214, "alpha": 89.59, "beta": 87.66, "gamma": 80.48}, "sites": [["Ba", "1a", 0, 0, 0], ["Ba", "1a", 0.4444, 0.2388, 0.6248], ["Mg", "1a", 0.4607, 0.3186, 0.102], ["Fe", "1a", 0.2207, 0.6213, 0.3102], ["Fe", "1a", 0.9804, 0.9219, 0.52], ["B", "1a", 0.6078, 0.6641, 0.0547], ["B", "1a", 0.8362, 0.5755, 0.5726], ["P", "1a", 0.4982, 0.9347, 0.2516], ["P", "1a", 0.5194, 0.8225, 0.7483], ["P", "1a", 0.9257, 0.4184, 0.8805], ["P", "1a", 0.9403, 0.3085, 0.3673], ["O", "1a", 0.174, 0.3156, 0.9337], ["O", "1a", 0.1976, 0.3664, 0.3227], ["O", "1a", 0.2402, 0.8741, 0.2873], ["O", "1a", 0.274, 0.9292, 0.6962], ["O", "1a", 0.4566, 0.5595, 0.1284], ["O", "1a", 0.4553, 0.0712, 0.1212], ["O", "1a", 0.4573, 0.7682, 0.9256], ["O", "1a", 0.5909, 0.6614, 0.6452], ["O", "1a", 0.6142, 0.987, 0.4029], ["O", "1a", 0.6896, 0.7868, 0.1701], ["O", "1a", 0.7108, 0.3147, 0.889], ["O", "1a", 0.7354, 0.9251, 0.7432], ["O", "1a", 0.7555, 0.4555, 0.455], ["O", "1a", 0.8093, 0.2576, 0.2219], ["O", "1a", 0.855, 0.5811, 0.9803], ["O", "1a", 0.9844, 0.4689, 0.701], ["O", "1a", 0.9907, 0.1713, 0.4977], ["O", "1a", 0.9929, 0.6785, 0.4988]], "relaxed_in": "r²SCAN+U (U = 2.5 eV on Fe)", "starting_structure": "a calculated one from the Materials Project"}, "values": {"magnetic_order": "ferrimagnetic", "kind_of_order_is_decided_in_this_method": true, "net_moment_μB_per_formula_unit": 0.0, "site_moments_μB": {"Fe1": 3.35, "Fe2": -3.4, "O2": 0.03, "O5": 0.04}, "list_of_orders": [{"order": "the ground state's order (spins opposed in all of the Fe1–Fe2 pairs at 3.08 Å, none of the Fe1–Fe1 pairs at 5.33 Å, all of the Fe1–Fe2 pairs at 6.26 Å and all at 7.01 Å)", "energy_meV_per_magnetic_atom": -5.5}, {"order": "spins opposed in all of the Fe1–Fe2 pairs at 3.08 Å, none of the Fe1–Fe1 pairs at 5.33 Å, all of the Fe1–Fe2 pairs at 6.26 Å and none at 7.01 Å", "energy_meV_per_magnetic_atom": -5.5}, {"order": "spins opposed in all of the Fe1–Fe2 pairs at 3.08 Å, all of the Fe1–Fe1 pairs at 5.33 Å, all of the Fe1–Fe2 pairs at 6.26 Å and all at 7.01 Å", "energy_meV_per_magnetic_atom": -5.2}, {"order": "parallel spins", "energy_meV_per_magnetic_atom": 0}]}, "ground_state": {"method": "r²SCAN+U", "program": "dft", "energy_above_hull_meV_per_atom": 10}, "notes_on_the_results": {"notes": ["By their coarse meshes of k-points, the list's energies can be several meV off.", "Spins are opposed in all of the Fe1–Fe2 pairs at 3.08 Å.", "This is the lowest state found from 17 collinear starts. The list's distances and energies, per Fe, are from rougher runs with fewer k-points, on the structure relaxed from parallel spins. With the two compared states relaxed and with the full k-points, this state lies 5.9 meV per Fe below parallel spins. The list leaves out further states, from −5.2 up.", "The electrons with a U may settle in several states, and this is the lowest that a search found in this cell."]}}